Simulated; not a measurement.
{"formula": "Tl2PbZnBr6", "space_group": "P1", "property": "electric field gradients and quadrupole couplings", "method": {"name": "r²SCAN+rVV10", "program": "dft", "known_error": "In our tests on 74 crystals, 83 quadrupole couplings of various elements lay typically 10% from the measured ones, and within 25% four times in five, though small ones can be far off."}, "notes": ["The gradients are for atoms at rest. Vzz is the tensor's principal value of largest size. A coupling is the size of eQVzz/h, for the isotope's tabulated quadrupole moment Q (Stone, IAEA, INDC(NDS)-0833, 2021). A site's number counts its element's sites in the structure's order.", "Spin–orbit coupling is left out, which can move the gradients at and beside Tl and Pb. In our tests it moved some heavy elements' by next to nothing, and Bi's in Bi₂Se₃ by over half.", "We haven't compared a gradient at Tl1, Tl2 and Pb with measurement, so the known error doesn't cover it.", "The remaining notes are on the crystal's structure and ground state.", "Without spin–orbit coupling, the gap in r²SCAN+rVV10 of a halide of Tl or Pb is typically about 10% too narrow.", "With spin–orbit coupling a gap in r²SCAN+rVV10 is usually too narrow, so it needn't be nearer the real one than the gap without."], "caution": "Some of these results are doubtful; see the notes after them.", "structure": {"cell": {"a": 6.843, "b": 7.758, "c": 8.189, "alpha": 106.3, "beta": 101.97, "gamma": 116.72}, "sites": [["Tl", "1a", 0, 0, 0], ["Tl", "1a", 0.1788, 0.4967, 0.6367], ["Pb", "1a", 0.6266, 0.7897, 0.3635], ["Zn", "1a", 0.6699, 0.2553, 0.9937], ["Br", "1a", 0.0583, 0.4882, 0.2323], ["Br", "1a", 0.1049, 1.0394, 0.4188], ["Br", "1a", 0.458, 0.9469, 0.0485], ["Br", "1a", 0.4658, 0.4356, 0.9831], ["Br", "1a", 0.7005, 0.5842, 0.5803], ["Br", "1a", 0.7279, 0.1508, 0.7096]], "relaxed_in": "r²SCAN+rVV10", "starting_structure": "a calculated one from the Alexandria database"}, "values": {"sites": {"Tl1": {"Vzz_1e21_V_per_m2": -7.87, "asymmetry": 0.87}, "Tl2": {"Vzz_1e21_V_per_m2": 4.78, "asymmetry": 0.85}, "Pb": {"Vzz_1e21_V_per_m2": 23.7, "asymmetry": 0.2}, "Zn": {"Vzz_1e21_V_per_m2": 0.98, "asymmetry": 0.51, "isotope": "67Zn", "quadrupole_coupling_size_MHz": 2.9, "highest_NQR_line_MHz": 0.832}, "Br1": {"Vzz_1e21_V_per_m2": 24.9, "asymmetry": 0.12, "Vzz_axis": "towards a neighbouring Zn", "isotope": "79Br", "quadrupole_coupling_size_MHz": 186, "highest_NQR_line_MHz": 93.3}, "Br2": {"Vzz_1e21_V_per_m2": 14.4, "asymmetry": 0.34, "Vzz_axis": "towards a neighbouring Pb", "isotope": "79Br", "quadrupole_coupling_size_MHz": 107, "highest_NQR_line_MHz": 54.6}, "Br3": {"Vzz_1e21_V_per_m2": 19.5, "asymmetry": 0.4, "Vzz_axis": "towards a neighbouring Zn", "isotope": "79Br", "quadrupole_coupling_size_MHz": 146, "highest_NQR_line_MHz": 74.8}, "Br4": {"Vzz_1e21_V_per_m2": 18.5, "asymmetry": 0.58, "Vzz_axis": "towards a neighbouring Zn", "isotope": "79Br", "quadrupole_coupling_size_MHz": 138, "highest_NQR_line_MHz": 72.9}, "Br5": {"Vzz_1e21_V_per_m2": 16.1, "asymmetry": 0.25, "Vzz_axis": "towards a neighbouring Pb", "isotope": "79Br", "quadrupole_coupling_size_MHz": 120, "highest_NQR_line_MHz": 60.6}, "Br6": {"Vzz_1e21_V_per_m2": 25.5, "asymmetry": 0.33, "Vzz_axis": "towards a neighbouring Zn", "isotope": "79Br", "quadrupole_coupling_size_MHz": 190, "highest_NQR_line_MHz": 96.7}}}, "ground_state": {"method": "r²SCAN+rVV10", "program": "dft", "energy_above_hull_meV_per_atom": 58, "magnetic_order": "none"}, "notes_on_the_results": {"notes": ["By Löwdin's projections, Br1's p orbital along the axis of Vzz holds 1.74 electrons, and the two across it 1.89 each on average; Br3's p orbital along the axis of Vzz holds 1.77 electrons, and the two across it 1.86 each on average; Br6's p orbital along the axis of Vzz holds 1.73 electrons, and the two across it 1.89 each on average. These counts move charge from anions to cations, so they compare only between sites with like neighbours, and to about 0.03 electron. In our tests an imbalance of under 0.2 electron followed the gradient poorly.", "Where the asymmetry is near 1, Vzz's sign and axis say little.", "The remaining notes are on the crystal's structure and ground state.", "The crystal's relaxation moved far from the starting structure."]}, "run_times": {"this_property": ["r²SCAN+rVV10 single point with electric field gradients (10 atoms, 140 k-points): 31 s on 16 vCPUs (Intel Xeon).", "r²SCAN+rVV10 single point (10 atoms, 140 k-points): 45 s on 16 vCPUs (Intel Xeon).", "Together these used 20 vCPU-minutes."]}}